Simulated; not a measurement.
{"material": "amorphous Ni₅₂Si₂₉Nb₁₉", "family": "amorphous metals", "design": {"base": "Ni", "second": "Nb", "second_percent": 19, "third": "Si", "third_percent": 29, "fourth": null, "fourth_percent": 0}, "nominal_atomic_percent": {"Nb": 19.0, "Ni": 52.0, "Si": 29.0}, "method": "The learned potential PET-MAD-S 1.6 cooled 6 melts of about 100 atoms (starting temperature 1900 to 2300 K) at 21 to 26 K/ps, with its pressure corrected to DFT's, to 45% of their starting temperature, and then to 300 K in a few ps. r²SCAN then relaxed each glass's atoms and volume at 0 K. So fast a quench leaves more disorder than a real glass has, and the composition may really crystallise or unmix. VASP then calculated the cells in r²SCAN at one k-point, without spin. A cell counts as relaxed if no force is over 0.15 eV/Å. A learned potential proposes how the ions follow a strain, and directions in which it slides are pinned. That can leave one cell's modulus a fifth too high. The moduli are Voigt's averages, an upper bound. Neighbours are counted within the mean of their solid-angle shells, and their means are over the atoms. The mean bond length averages each kind of bond's median. In the list of neighbours alone, the pairs of Nb with any metal are instead counted up to the first minimum in each pair's radial distribution function, pooled over our metallic glasses: 3.90 Å for Nb–Nb and 3.58 Å for Nb–Ni. Those minima are broad, and cutoffs that were 0.1 Å shorter would lower the count around Nb by 1%. The longest of those pairs needn't touch. The solid-angle shells leave out a large atom's furthest neighbours, so the mean coordination number is under this list's average of 12.5, and the mean bond length is shorter than it would be over this list's pairs. Counts up to those minima weren't in the check against measurements. The formation energy is from the elements' crystals and molecules, whose runs had their own cutoff and k-meshes, with no correction.", "check_against_measurements": {"summary": "Against measurements on amorphous metals, this method's mean error, and its root-mean-square error in a change, were: density 3% high and 9% (31 cases); Young's modulus 9% low and 17% (58 cases, and 2 with no value). Over amorphous materials of all sorts, they were 1% high and 2% for 50 bond lengths, and 1% high and 13% for 53 coordination numbers. No formation energy or thermal conductivity was compared. Magnetisations were compared almost only for alloys rich in Fe, Co and Ni. The spins start parallel, so a dilute alloy can keep a moment here and really be no ferromagnet, as Co₄₅Y₅₅ did, with 0.12 T.", "properties": {"density": {"bar": "missed, with an error in a change of 9%, against a bar of 5.5% and 80% for predicting no change", "least_change_taken_as_resolved": "10%"}, "Young's modulus": {"bar": "missed, with an error in a change of 17% (20% among films), against a bar of 11% and 81% for predicting no change", "least_change_taken_as_resolved": "22%"}}}, "caution": "Some of these results are doubtful; see the notes after them.", "density_g_per_cm3": {"mean": 7.544, "standard_error": 0.009, "cells": 6}, "youngs_modulus_gpa": null, "mean_coordination": {"mean": 11.923, "standard_error": 0.082, "cells": 6}, "mean_bond_length_angstrom": {"mean": 2.586, "standard_error": 0.004, "cells": 6}, "formation_energy_ev_per_atom": {"mean": -0.412, "standard_error": 0.003, "cells": 6}, "reuss_lower_bound_on_youngs_modulus_gpa": null, "neighbours": {"Nb": {"Nb": {"number": 3.105, "median_distance_angstrom": 3.103}, "Ni": {"number": 8.377, "median_distance_angstrom": 2.765}, "Si": {"number": 4.5, "median_distance_angstrom": 2.747}}, "Ni": {"Nb": {"number": 3.061, "median_distance_angstrom": 2.765}, "Ni": {"number": 5.218, "median_distance_angstrom": 2.562}, "Si": {"number": 3.731, "median_distance_angstrom": 2.365}}, "Si": {"Nb": {"number": 2.948, "median_distance_angstrom": 2.747}, "Ni": {"number": 6.69, "median_distance_angstrom": 2.365}, "Si": {"number": 1.345, "median_distance_angstrom": 2.729}}}, "notes_on_the_results": {"why_null": "Values of youngs_modulus_gpa and reuss_lower_bound_on_youngs_modulus_gpa that aren't known to be sound are left out.", "remarks": ["For Si–Si, over half of the pairs counted lie more than 0.4 Å beyond the sum of their covalent radii, so the figures may take in near contacts as well as bonds."]}, "run_times": ["melt and quench on the learned potential PET-MAD-S 1.6 (with VASP's single points, to correct its pressure), 6 runs (96 to 104 atoms): 8,636 to 9,253 s each on 4 vCPUs (AMD EPYC).", "r²SCAN relaxation in VASP, 6 runs (96 to 104 atoms): 854 to 3,726 s each on 16 vCPUs (AMD EPYC, Intel Xeon).", "r²SCAN elastic constants in VASP, 6 runs (96 to 104 atoms): 1,138 to 2,536 s each on 16 vCPUs (AMD EPYC, Intel Xeon)."]}